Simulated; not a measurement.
{"formula": "Be2Ge2AsP3", "space_group": "C2", "property": "surface energy and band edges", "of": {"face": "(1 0 0)", "terminations": ["half a plane of AsP, with BeGe at 1.34 Å beneath it as cut", "half a plane of AsP, with BeGe at 1.34 Å beneath it as cut"]}, "method": {"name": "r²SCAN on a slab, with HSE06 for the band edges that are marked so", "program": "dft", "known_error": "In our tests on ten faces, ionisation energies were on average 0.4 eV off in HSE06 and 0.8 in r²SCAN, and up to 1.1 and 1.7 too low (MgO), and seven faces' affinities 0.3 and 0.4 eV off on average, and up to 0.9 and 1.2; the surface energy is untested."}, "notes": ["The band edges are the crystal's own, and leave out the face's states in the gap, which either side may hold.", "The cut leaves half of one plane on each side, and a face that ends in a whole plane can have very different values.", "The cut breaks 3.6 Be–As (2.25 Å), 3.6 Be–P (2.17 Å), 3.6 Ge–As (2.41 Å) and 3.6 Ge–P (2.33 Å) bonds per nm², for the two new faces together.", "The slab's two sides end in the same planes, but their atoms may lie differently, so its energy and stress are their means, and any pair of numbers has one for each.", "The slab is bare and stoichiometric. A learned potential (PET-OMat) chose its cut and starting positions, from which r²SCAN relaxed it, with its middle held. A reconstruction may have been missed."], "structure": {"cell": {"a": 11.739, "b": 5.235, "c": 5.241, "beta": 116.47}, "sites": [["Be", "4c", 0.1283, 0, 0.87], ["Ge", "4c", 0.1265, 0.513, 0.3815], ["As", "2a", 0, 0.2265, 0], ["P", "2b", 0, 0.7838, 0.5], ["P", "4c", 0.2499, 0.2571, 0.7739]], "relaxed_in": "r²SCAN", "starting_structure": "a calculated one from the Open Quantum Materials Database", "slab": {"atoms": 64, "thickness_A": 21.0, "surface_cell": {"a": 5.24, "b": 10.47, "gamma": 90.0}}}, "values": {"mean_surface_energy_J_per_m2": 1.15, "ionisation_energy_eV": [5.54, 5.53], "electron_affinity_eV": [4.5, 4.5], "ionisation_energy_hse06_eV": [5.78, 5.78], "electron_affinity_hse06_eV": [4.3, 4.3], "empty_surface_states_below_conduction_bottom_eV": 0.46, "mean_tensile_surface_stress_averaged_over_directions_N_per_m": 1.1, "outer_atoms_move_out_from_slab_middle_A": [{"As": 0.07, "P": -0.01}, {"As": 0.07, "P": -0.01}]}, "ground_state": {"method": "r²SCAN", "program": "dft", "energy_above_hull_meV_per_atom": 4, "magnetic_order": "none"}, "notes_on_the_results": {"notes": ["Relaxing forms new As–P bonds of 2.39 Å.", "Another cut of this face gives 1.25 J/m².", "The remaining notes are on the crystal's structure and ground state.", "At its size, the gap in r²SCAN is typically 20 to 40% too narrow, by our tests, and can be under half the real one."]}, "run_times": {"this_property": ["The learned potential PET-OMat, first guess at the structure, which DFT may not use (8 atoms): 12 s on 4 vCPUs (Intel Xeon).", "The learned potential PET-OMat, screening and relaxations of candidate slabs, 3 runs (at most 128 atoms): from 69 s (1 face) to 5.0 min (15 faces) on 16 vCPUs (AMD EPYC), summing to 7.4 min.", "r²SCAN single point, 36 runs: from 9 s (16 atoms, 126 k-points) to 3.3 min (80 atoms, 54 k-points, cell with vacuum) on 16 vCPUs (AMD EPYC), summing to 26 min.", "r²SCAN single point, 10 runs: from 9 s (8 atoms, 96 k-points) to 77 s (24 atoms, 25 k-points, cell with vacuum) on 4 vCPUs, summing to 4.1 min.", "r²SCAN relaxation in a fixed cell, 14 runs (cell with vacuum): from 15 s (24 atoms, 9 k-points, 5 steps) to 88 s (80 atoms, 10 k-points, 6 steps) on 16 vCPUs, summing to 10 min.", "r²SCAN relaxation in a fixed cell (48 atoms, 8 k-points, cell with vacuum, 7 steps): 5 s on one H100 GPU.", "r²SCAN single point with band energies, 6 runs (cell with vacuum): from 48 s (40 atoms, 25 k-points, bands at 20 k-points) to 2.1 min (80 atoms, 18 k-points, bands at 18 k-points) on 16 vCPUs (AMD EPYC), summing to 9.2 min.", "r²SCAN single point with band energies, 2 runs (8 atoms, bands at 1 k-point): 7 s (48 k-points) and 9 s (5×5×5 k-mesh) on 4 vCPUs (AMD EPYC).", "HSE06 single point with band energies (8 atoms, 5×5×5 k-mesh, bands at 3 k-points): 25 s on 16 vCPUs (Intel Xeon).", "HSE06 single point, 7 runs (cell with vacuum): from 3.3 min (24 atoms, 9 k-points) to 49 min (48 atoms, 8 k-points) on 16 vCPUs (AMD EPYC), summing to 2.4 h.", "Together these used 53 vCPU-hours and 5 s of an H100.", "These runs were for 8 cuts of its faces together."]}}